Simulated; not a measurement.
{"material": "amorphous SiO₂/largely crystalline HfO₂ with an oxide layer of 50% Ce and 50% Po", "family": "dipole layers between amorphous silica and largely crystalline hafnia", "design": {"dopant": "Ce", "codopant": "Po", "share": 50}, "added_cations_1e14_per_cm2": {"Ce": 3.63, "Po": 3.63}, "method": "Learned potentials made this structure. NEP89 quenched the two films, and PET-MAD relaxed them, and then, with every mass set to 25 u, melted the middle of the stack at 5000 K, held it at 3200 K for 4.5 ps, cooled it to 1400 K in 9 ps and then to 100 K, and relaxed it. r²SCAN at 500 eV (PAW, Γ point, dipole correction) then relaxed it for up to 12 steps, towards 0.12 eV/Å. Atoms tagged 0 stayed where the potentials put them, and those tagged 2 moved as one body. The undoped stacks' and crystalline oxides' values were calculated beforehand in the DFT code, with the same PAW files. A threshold shift is the vacuum step of a blank, which is the same stack with a layer of HfO₂, less this stack's.", "check_against_measurements": "This method missed its check: for six elements, differences between mean shifts were 0.32 V off, where 0.25 was allowed and predicting no change gives 0.44. That supports a large change's direction, and not its size. The other quantities are unchecked. No measured shift was compared for Ce. No measured shift was compared for Po.", "limits": "There is no silicon channel, gate metal or fixed charge, and the layer was put at the interface by hand. The potentials have no explicit long-range electrostatics. PET-MAD's energies favour large dipoles more than r²SCAN's do, so it probably exaggerates differences between layers. The slab's free faces can set its gap. The melt's height is fixed by an assumed volume for each oxide, which the added thickness mostly repeats.", "note": "This is one small glass. Its step scatters from glass to glass by 0.6 to 1.2 V, depending on the layer, so only the mean of many is a prediction. A state's shares are as the DFT code divides it among the atoms, and another division would give other shares.", "zero_of_the_shifts": "The blank only adds HfO₂ to HfO₂, which should shift nothing, yet its vacuum step lies 0.26 ± 0.05 V from that of the stack with no layer, for an unknown cause. So the zero of these shifts is unsure by about that much, and those from the blank were mostly more negative than the measured ones.", "threshold_shift_of_all_cells_V": {"mean": -0.741, "standard_error": 0.06, "cells": 122, "mean_from_the_stack_with_no_layer": -0.474}, "r2SCAN": {"vacuum_step_hafnia_less_silica_eV": 0.814, "slab_gap_eV": 0.837, "highest_filled_state_shares": {"O": 0.95, "Si": 0.0, "Hf": 0.04, "Ce": 0.0, "Po": 0.0}, "lowest_empty_state_shares": {"O": 0.04, "Si": 0.0, "Hf": 0.0, "Ce": 0.95, "Po": 0.0}, "threshold_shift_V": -2.104, "largest_force_left_eV_per_angstrom": 0.075, "dopants": {"Ce": {"effective_coordination_number": 5.11, "oxygen_bond_angstrom": 2.227, "share_of_its_oxygens_on_Si": 0.1, "share_of_its_oxygens_on_Hf": 0.76}, "Po": {"effective_coordination_number": 3.68, "oxygen_bond_angstrom": 2.067, "share_of_its_oxygens_on_Si": 0.43, "share_of_its_oxygens_on_Hf": 0.29}}, "Si_O_Si_bridges": 41, "oxygens_on_one_Si": 14, "O_O_bonds": 0}, "structure_from_the_learned_potentials": {"cell_angstrom": [10.5, 10.5, 30.0], "elements": "O Si O Si O O O Si Si Si Si O O O O O O O Si O O O O O O O O Si Si O O O Si Si Si Si O O O O O Si O Si Si O O Si O O O Si Si Si O O Si O O O O O O O O O O Si Si O O Si O O O Hf Hf O O O O Hf Hf O O Hf O O O Hf Hf O Hf O O O O O O Hf Hf Hf O Hf Hf O O O O O O O O O Hf Hf Hf O O O O Hf Hf O O O Hf O O Hf O Hf Hf O Hf O O O O Hf O O O O Ce O Ce Ce O Ce O Po O O O Po Po O O O O O O Po O O O O", "tags": "000111001000100001110011001000101100001100001110000111111100111110111110122111221122221221111121112222111211111111122221222222111121212122122222111111111111111111111111", "positions_angstrom": [[5.39, 8.342, 5.925], [2.246, 3.444, 6.009], [2.34, 6.485, 7.993], [3.684, 9.258, 10.715], [0.292, 6.813, 9.735], [7.524, 8.303, 9.428], [1.194, 2.421, 5.292], [0.856, 8.887, 6.508], [8.969, 4.017, 9.509], [4.861, 2.137, 6.624], [2.404, 6.354, 6.364], [0.125, 1.775, 7.617], [9.557, 9.578, 10.503], [1.341, 10.381, 6.07], [5.27, 7.155, 8.241], [6.27, 3.005, 6.636], [5.158, 4.375, 8.484], [3.813, 3.075, 10.4], [3.474, 1.717, 9.517], [6.167, 5.007, 16.05], [3.773, 2.955, 5.717], [7.704, 4.504, 8.519], [3.251, 9.155, 19.502], [4.99, 4.004, 18.806], [3.962, 6.274, 5.995], [1.108, 8.76, 8.105], [2.558, 8.2, 10.116], [6.443, 4.4, 7.488], [5.823, 9.786, 6.539], [7.312, 9.922, 5.95], [7.237, 0.35, 10.171], [1.628, 7.661, 5.769], [7.592, 0.397, 13.367], [7.465, 1.831, 10.762], [0.986, 2.712, 8.597], [5.941, 8.342, 9.096], [6.418, 5.698, 6.496], [5.719, 9.681, 8.168], [6.264, 6.898, 14.148], [8.28, 9.546, 12.77], [4.353, 1.982, 8.175], [0.433, 1.247, 6.113], [5.031, 0.62, 6.065], [8.786, 10.09, 6.503], [9.544, 8.929, 11.998], [3.437, 9.484, 12.279], [10.236, 1.132, 16.349], [1.553, 7.498, 9.007], [9.752, 8.802, 6.24], [9.444, 0.815, 5.651], [1.853, 4.984, 5.674], [6.561, 3.75, 15.092], [10.163, 6.196, 11.109], [5.743, 6.582, 15.747], [9.249, 7.327, 11.87], [0.816, 5.69, 12.069], [8.859, 0.223, 16.074], [6.303, 2.891, 10.461], [0.121, 3.906, 9.244], [8.699, 10.322, 8.118], [5.124, 8.519, 10.47], [8.736, 2.505, 10.019], [6.65, 7.461, 16.736], [0.3, 2.911, 13.477], [1.839, 1.795, 9.603], [2.088, 3.343, 7.608], [4.153, 6.727, 15.703], [8.278, 9.765, 9.545], [5.148, 3.957, 10.079], [8.958, 5.13, 10.704], [7.72, 1.657, 12.333], [5.295, 6.881, 6.639], [3.587, 0.658, 20.961], [7.677, 0.557, 24.704], [7.349, 9.307, 22.891], [4.89, 5.62, 20.574], [7.502, 7.627, 18.575], [8.722, 4.163, 20.612], [10.118, 0.562, 24.654], [4.82, 9.314, 22.695], [0.804, 9.49, 18.916], [2.085, 0.516, 19.642], [0.986, 4.057, 23.18], [2.426, 4.056, 24.706], [4.867, 7.562, 24.653], [8.822, 5.808, 24.28], [6.295, 6.137, 19.251], [7.677, 4.057, 24.708], [2.099, 2.307, 22.892], [9.798, 2.362, 20.523], [4.902, 9.435, 20.605], [0.488, 4.249, 16.031], [9.977, 2.839, 15.267], [3.035, 3.968, 17.016], [2.427, 0.556, 24.706], [3.132, 2.176, 13.324], [5.497, 7.563, 21.15], [3.568, 0.957, 16.368], [7.349, 2.309, 22.893], [3.571, 5.807, 24.281], [3.572, 9.306, 24.28], [6.236, 4.059, 23.181], [0.682, 4.095, 21.041], [9.81, 5.858, 20.459], [9.832, 9.292, 20.475], [2.099, 9.307, 22.892], [7.61, 0.479, 16.997], [0.796, 2.189, 19.199], [2.702, 4.942, 13.98], [6.101, 3.946, 21.059], [3.282, 2.038, 18.926], [3.789, 0.235, 10.038], [8.776, 0.529, 20.638], [0.762, 7.644, 20.986], [4.779, 2.325, 20.487], [0.985, 0.558, 23.18], [8.823, 2.308, 24.282], [10.118, 4.063, 24.65], [10.072, 2.314, 22.696], [0.758, 5.86, 19.026], [7.677, 7.557, 24.705], [0.986, 7.558, 23.178], [8.822, 9.307, 24.28], [2.426, 7.556, 24.704], [10.07, 9.317, 22.694], [10.07, 5.816, 22.695], [4.469, 2.534, 17.298], [6.209, 9.226, 19.094], [0.755, 0.478, 21.11], [1.925, 7.611, 19.275], [2.099, 5.806, 22.891], [7.43, 0.457, 19.026], [6.236, 7.558, 23.18], [6.116, 0.625, 20.985], [6.236, 0.557, 23.179], [5.252, 5.253, 11.065], [7.349, 5.807, 22.894], [10.118, 7.562, 24.651], [8.674, 5.859, 18.575], [3.572, 2.306, 24.282], [4.821, 2.313, 22.697], [4.867, 4.061, 24.653], [4.867, 0.559, 24.652], [4.82, 5.816, 22.696], [1.005, 9.239, 16.352], [3.277, 6.214, 19.602], [4.087, 0.668, 14.367], [7.299, 4.175, 18.864], [3.479, 3.914, 20.91], [2.116, 4.089, 19.31], [6.317, 4.11, 13.482], [2.066, 8.014, 13.295], [2.457, 9.515, 14.642], [6.082, 0.11, 13.765], [8.122, 3.502, 15.355], [1.932, 3.689, 12.578], [6.712, 5.819, 12.503], [8.721, 9.291, 18.728], [0.93, 7.404, 14.894], [8.476, 2.334, 18.901], [5.545, 2.565, 15.493], [8.551, 0.879, 14.58], [1.928, 7.681, 17.288], [2.191, 5.543, 15.927], [5.842, 1.743, 18.661], [9.441, 9.221, 15.931], [8.682, 7.562, 20.555], [0.49, 9.186, 12.65]]}, "structure_after_r2SCAN": {"cell_angstrom": [10.5, 10.5, 30.0], "elements": "O Si O Si O O O Si Si Si Si O O O O O O O Si O O O O O O O O Si Si O O O Si Si Si Si O O O O O Si O Si Si O O Si O O O Si Si Si O O Si O O O O O O O O O O Si Si O O Si O O O Hf Hf O O O O Hf Hf O O Hf O O O Hf Hf O Hf O O O O O O Hf Hf Hf O Hf Hf O O O O O O O O O Hf Hf Hf O O O O Hf Hf O O O Hf O O Hf O Hf Hf O Hf O O O O Hf O O O O Ce O Ce Ce O Ce O Po O O O Po Po O O O O O O Po O O O O", "tags": "000111001000100001110011001000101100001100001110000111111100111110111110122111221122221221111121112222111211111111122221222222111121212122122222111111111111111111111111", "positions_angstrom": [[5.39, 8.342, 5.925], [2.246, 3.444, 6.009], [2.34, 6.485, 7.993], [3.672, 9.22, 10.767], [0.286, 6.803, 9.715], [7.526, 8.302, 9.407], [1.194, 2.421, 5.292], [0.856, 8.887, 6.508], [8.967, 4.006, 9.507], [4.861, 2.137, 6.624], [2.404, 6.354, 6.364], [0.125, 1.775, 7.617], [9.547, 9.588, 10.511], [1.341, 10.381, 6.07], [5.27, 7.155, 8.241], [6.27, 3.005, 6.636], [5.158, 4.375, 8.484], [3.823, 3.05, 10.406], [3.48, 1.692, 9.532], [5.838, 4.884, 15.947], [3.773, 2.955, 5.717], [7.704, 4.504, 8.519], [2.991, 8.902, 19.478], [4.733, 3.79, 18.781], [3.962, 6.274, 5.995], [1.108, 8.76, 8.105], [2.562, 8.179, 10.106], [6.443, 4.4, 7.488], [5.823, 9.786, 6.539], [7.312, 9.922, 5.95], [7.218, 0.35, 10.137], [1.628, 7.661, 5.769], [7.49, 0.341, 13.324], [7.469, 1.816, 10.758], [0.986, 2.712, 8.597], [5.941, 8.342, 9.096], [6.418, 5.698, 6.496], [5.719, 9.681, 8.168], [5.907, 6.758, 14.048], [8.262, 9.517, 12.767], [4.353, 1.982, 8.175], [0.433, 1.247, 6.113], [5.031, 0.62, 6.065], [8.786, 10.09, 6.503], [9.524, 8.899, 11.997], [3.406, 9.354, 12.33], [9.987, 0.873, 16.433], [1.553, 7.498, 9.007], [9.752, 8.802, 6.24], [9.444, 0.815, 5.651], [1.853, 4.984, 5.674], [6.392, 3.588, 15.161], [10.145, 6.184, 11.094], [5.437, 6.458, 15.702], [9.201, 7.309, 11.821], [0.772, 5.639, 12.051], [8.585, 0.024, 16.092], [6.325, 2.905, 10.461], [0.121, 3.906, 9.244], [8.699, 10.322, 8.118], [5.122, 8.508, 10.469], [8.742, 2.491, 10.01], [6.355, 7.302, 16.696], [0.019, 2.807, 13.659], [1.841, 1.786, 9.589], [2.088, 3.343, 7.608], [3.844, 6.624, 15.619], [8.276, 9.764, 9.548], [5.145, 3.946, 10.09], [8.942, 5.11, 10.693], [7.742, 1.612, 12.315], [5.295, 6.881, 6.639], [3.314, 0.417, 20.935], [7.402, 0.304, 24.7], [7.074, 9.054, 22.886], [4.627, 5.376, 20.562], [7.238, 7.391, 18.586], [8.465, 3.931, 20.605], [9.842, 0.308, 24.649], [4.545, 9.06, 22.69], [0.56, 9.236, 18.834], [1.834, 0.268, 19.624], [0.711, 3.803, 23.175], [2.151, 3.802, 24.702], [4.592, 7.308, 24.648], [8.547, 5.554, 24.275], [6.046, 5.9, 19.242], [7.402, 3.803, 24.704], [1.824, 2.053, 22.887], [9.542, 2.112, 20.541], [4.633, 9.18, 20.604], [0.292, 4.022, 16.27], [9.746, 2.662, 15.479], [2.884, 3.836, 16.963], [2.152, 0.302, 24.701], [2.827, 1.912, 13.292], [5.214, 7.311, 21.125], [3.39, 0.788, 16.295], [7.074, 2.055, 22.888], [3.296, 5.553, 24.276], [3.297, 9.052, 24.275], [5.961, 3.805, 23.176], [0.409, 3.838, 21.029], [9.542, 5.631, 20.476], [9.571, 9.054, 20.48], [1.824, 9.054, 22.887], [7.322, 0.237, 16.997], [0.538, 1.933, 19.213], [2.48, 4.663, 14.015], [5.845, 3.692, 21.032], [3.023, 1.793, 18.862], [3.77, 0.215, 10.088], [8.508, 0.27, 20.661], [0.503, 7.414, 20.968], [4.519, 2.079, 20.491], [0.71, 0.304, 23.176], [8.548, 2.054, 24.277], [9.842, 3.809, 24.645], [9.796, 2.061, 22.691], [0.496, 5.618, 19.05], [7.402, 7.303, 24.701], [0.711, 7.304, 23.173], [8.547, 9.053, 24.276], [2.151, 7.302, 24.699], [9.795, 9.063, 22.689], [9.795, 5.562, 22.69], [4.254, 2.36, 17.328], [5.95, 8.986, 19.098], [0.5, 0.192, 21.08], [1.671, 7.354, 19.284], [1.824, 5.552, 22.887], [7.165, 0.215, 19.06], [5.961, 7.304, 23.175], [5.847, 0.373, 20.961], [5.96, 0.303, 23.175], [5.251, 5.222, 11.114], [7.074, 5.553, 22.889], [9.842, 7.309, 24.646], [8.428, 5.665, 18.558], [3.296, 2.053, 24.277], [4.546, 2.059, 22.693], [4.592, 3.808, 24.648], [4.592, 0.305, 24.647], [4.545, 5.562, 22.691], [0.675, 8.948, 16.378], [3.03, 5.972, 19.551], [3.932, 0.451, 14.365], [7.074, 3.936, 18.882], [3.222, 3.668, 20.886], [1.829, 3.841, 19.313], [6.42, 3.931, 13.514], [1.965, 7.857, 13.37], [2.316, 9.302, 14.734], [5.95, 0.062, 13.559], [7.91, 3.384, 15.653], [1.652, 3.439, 12.68], [6.666, 5.669, 12.588], [8.475, 9.055, 18.712], [0.697, 7.214, 14.813], [8.238, 2.066, 18.918], [5.367, 2.397, 15.489], [8.312, 0.805, 14.64], [1.596, 7.334, 17.27], [1.976, 5.357, 15.959], [5.608, 1.531, 18.656], [9.141, 9.025, 15.831], [8.404, 7.336, 20.561], [0.489, 9.088, 12.623]]}, "run_times": ["melt and quench of 2 cells with the learned potential PET-MAD, 64 runs (168 atoms): 2,161 to 6,933 s each on 4 vCPUs (AMD EPYC, Intel Xeon).", "r²SCAN relaxation, 127 runs (168 atoms): 713 to 6,654 s each on 16 vCPUs (AMD EPYC, Intel Xeon).", "HSE06 single point, 4 runs (168 atoms): 959 to 1,657 s each on 16 vCPUs (AMD EPYC, Intel Xeon).", "r²SCAN relaxation, with no result as it passed its time limit: 21,604 s on 16 vCPUs (Intel Xeon)."]}